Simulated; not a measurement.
{"formula": "ZrVSi", "space_group": "I4/mmm", "property": "orbital make-up of the electronic states", "method": {"name": "r²SCAN, with Löwdin's projections of the states", "program": "our DFT code", "known_error": "In our tests on 61 crystals, our DFT code and VASP agreed within 0.05 eV on a centre and 1 point on a share nine times in ten, but another choice of orbitals often changes a share by 10 to 60% of itself, and typically moves a centre by 0.1 eV, or by 0.3 for an early metal's d and 0.7 for a metal's p."}, "notes": ["Our DFT code projects the states on free atoms' orbitals, made orthogonal by Löwdin's method, and our own script averages over energy, so counts and shares are approximate.", "A shell's centre is the mean energy of the middle 80% of its filled states, over all its element's atoms, and its marks are the means around their 10% and 90% points. Its count includes its share of the bonds, so a formally empty shell has one too.", "Energies are from the Fermi level, and states are counted down to −17 eV. A shell may have gaps between its marks, so its centre is a mean and needn't be a level. Weight in a distant band can pull a mark far out, and the centre too.", "Densities of states are of both spins, and are converged to about 5%, except beside narrow peaks and in dips. Those at the Fermi level are averaged over about 0.1 eV, so beside a steep edge they take in its tail.", "The rest of the states lies in shells that aren't named, such as most elements' outer s, or in no orbital, as between the atoms. Most metals' empty p shells aren't projected on, so their neighbours' counts and shares take in part of that weight."], "caution": "The crystal's structure or ground state is in some doubt; see the notes after the results.", "structure": {"cell": {"a": 3.704, "c": 14.391}, "sites": [["Zr", "4e", 0, 0, 0.1765], ["V", "4c", 0, 0.5, 0], ["Si", "4e", 0, 0, 0.3739]], "relaxed_in": "r²SCAN", "starting_structure": "a calculated one from the Alexandria database"}, "values": {"filled_shells": {"Zr 4d": {"electrons_per_atom": 3.2, "centre_eV": -1.85, "lower_mark_eV": -5.5, "upper_mark_eV": -0.4}, "V 3d": {"electrons_per_atom": 3.9, "centre_eV": -1.54, "lower_mark_eV": -3.7, "upper_mark_eV": -0.4}, "Si 3p": {"electrons_per_atom": 3.1, "centre_eV": -2.88, "lower_mark_eV": -4.6, "upper_mark_eV": -1.3}}, "states_at_the_fermi_level_per_eV_per_atom": 0.42, "mean_states_per_eV_per_atom_in_ranges_from_the_fermi_level": {"−1.5 to 0 eV": 0.93, "−0.3 to 0 eV": 0.54, "0 to 0.3 eV": 0.39, "0 to 1.5 eV": 0.61}, "shares_at_the_fermi_level_percent": {"V 3d": 50, "Zr 4d": 35, "Si 3p": 9, "the rest": 5}, "states_at_the_fermi_level_per_eV_per_atom_of_its_element": {"Zr 4d": 0.45, "V 3d": 0.64, "Si 3p": 0.12}}, "ground_state": {"method": "r²SCAN", "program": "our DFT code", "energy_above_hull_meV_per_atom": 13, "magnetic_order": "antiferromagnetic"}, "notes_on_the_results": {"notes": ["Within 1.5 eV of the Fermi level the density of states, per eV and atom and averaged over about 0.1 eV, is highest (1.51) at −0.85 eV. It stays above half of that from −1.23 to −0.28 eV. Within 1.5 eV of the Fermi level it is lowest (0.35) at +0.65 eV.", "The remaining notes are on the crystal's structure and ground state.", "The crystal lies 13 meV per atom above another structure of this formula, a measured one (COD 9008332) in space group P4/nmm.", "Only some starts reach its moments, and DFT often gives such a metal moments that the real one lacks, so this one's may not be real."]}, "run_times": {"this_property": ["Our DFT code, r²SCAN single point with density of states (12 atoms, 300 k-points, 1,620-point k-mesh for the density of states, spin-polarised): 25 s on 16 vCPUs (AMD EPYC)."]}}